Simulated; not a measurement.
{"formula": "TiBr3", "space_group": "P6_3/mcm", "property": "magnetic ordering temperature, exchange couplings and magnons", "method": {"name": "r²SCAN+U+rVV10 (U = 1.4 eV on Ti) fit to collinear orders' energies, with a classical Monte Carlo", "program": "The DFT code and UppASD 6.0.2", "known_error": "On oxides and fluorides with a U it was mostly too low, and came within a quarter of the measured ordering temperature for 7 of 9 in our first test but only 1 of 11 in a second, where it gave 0.1 to 2 times the measured one, and it was far too high for a ferromagnetic iodide."}, "notes": ["The couplings are from the energies of collinear orders, with the relaxed crystal held. 13 runs were made, in cells of up to 32 atoms. The k-meshes have 12 to 64 points.", "The Curie–Weiss temperature is much rougher than an ordering temperature, and can have the wrong sign where couplings compete.", "A coupling's neighbours are the number of such pairs that an atom of its first site has, on average.", "With the same couplings, quantum spins S would have mean-field and Curie–Weiss temperatures (S + 1)/S times as large as these classical ones.", "With a U the couplings and magnons may still be too strong. Classical spins order too low, which can hide that in the temperature.", "The remaining notes are on the crystal's structure and ground state.", "In our tests on five chlorides and bromides, the gap in r²SCAN with a U was up to 1.5 eV too narrow.", "r²SCAN+U+rVV10 can choose the wrong magnetic order, or give one to a crystal that really has none.", "A U can give moments to a compound with one d electron that really has none, as it does the metal SrVO₃, and VO₂, whose ions really pair."], "caution": "Some of these results are doubtful; see the notes after them.", "structure": {"cell": {"a": 6.584, "c": 6.174}, "sites": [["Ti", "2b", 0, 0, 0], ["Br", "6g", 0.315, 0, 0.25]], "relaxed_in": "r²SCAN+U+rVV10 (U = 1.4 eV on Ti)", "starting_structure": "a calculated one from the Materials Cloud three-dimensional crystals database, as copied in the data set Massive Atomic Diversity"}, "values": {"neel_temperature_K": null, "mean_field_temperature_K": 640, "curie_weiss_temperature_K": -700, "model_keeps_the_order": true, "magnon_bandwidth_meV": 315, "fastest_magnon_speed_km_per_s": 150, "mean_spins_with_what_they_induce_μB": {"Ti": 1.0}, "chief_couplings": [{"pair": "Ti–Ti", "distance_Å": 3.09, "neighbours": 2, "spins": "opposed", "J_meV": -86.8}, {"pair": "Ti–Ti", "distance_Å": 6.17, "neighbours": 2, "spins": "parallel", "J_meV": -4.1}, {"pair": "Ti–Ti", "distance_Å": 6.58, "neighbours": 6, "spins": "67% opposed", "J_meV": 0.04}, {"pair": "Ti–Ti", "distance_Å": 7.27, "neighbours": 12, "spins": "33% opposed", "J_meV": 0.04}]}, "ground_state": {"method": "r²SCAN+U+rVV10", "program": "dft", "energy_above_hull_meV_per_atom": 20, "magnetic_order": "antiferromagnetic"}, "notes_on_the_results": {"notes": ["They are fitted to E = −Σ J e·e over pairs of unit vectors, so a positive J favours parallel spins. There are 4 couplings, out to 7.3 Å, which take in those of longer bonds. The fit misses the energies by 0.03 meV per spin, where those energies span 170 meV per spin.", "All of one atom's couplings add up to: Ti +165 meV. In such a sum each counts as positive where it favours this order. In the model, parallel spins lie 173 meV per spin above this order, with the structure held.", "This order isn't quite stable in the model, but cooling it in UppASD finds nothing that is lower by a thousandth of its energy.", "In a classical Monte Carlo (UppASD) it orders at 27 K, against 640 K in mean field. Its couplings of over a twentieth of the strongest join the spins only into chains. The Monte Carlo's figure then rests on what little holds the order together, and on the shape of the sample that was simulated, so it isn't given as a value. Whether and where the real crystal orders would also depend on quantum fluctuations and on the anisotropy, which is left out.", "The magnons are from linear spin-wave theory without anisotropy. The long waves' speed in the slowest direction couldn't be settled.", "The remaining notes are on the crystal's structure and ground state.", "The crystal lies 20 meV per atom above another structure of this formula, a measured one (COD 1535702) in space group P-1."]}, "run_times": {"this_property": ["r²SCAN+U+rVV10 single point, 9 runs (spin-polarised): from 9 s (8 atoms, 4×4×4 k-mesh) to 30 s (16 atoms, 24 k-points) on 4 vCPUs (AMD EPYC), summing to 3.2 min.", "r²SCAN+U+rVV10 single point, 4 runs (32 atoms, 12 k-points, spin-polarised): 13 to 25 s each on 16 vCPUs (AMD EPYC), summing to 78 s.", "UppASD, classical Heisenberg Monte Carlo temperature scan with the model's ground state and spin waves (4 spins and 44 couplings per cell, supercells of some thousands of spins): 32 s on 16 vCPUs (AMD EPYC).", "Together these used 42 vCPU-minutes."]}}